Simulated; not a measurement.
{"formula": "Ca3SnI8", "space_group": "R-3m", "property": "orbital make-up of the electronic states", "method": {"name": "r²SCAN+rVV10, with Löwdin's projections of the states", "program": "our DFT code", "known_error": "In our tests on 61 crystals, our DFT code and VASP agreed within 0.05 eV on a centre and 1 point on a share nine times in ten, but another choice of orbitals often changes a share by 10 to 60% of itself, and typically moves a centre by 0.1 eV, or by 0.3 for an early metal's d and 0.7 for a metal's p."}, "notes": ["Our DFT code projects the states on free atoms' orbitals, made orthogonal by Löwdin's method, and our own script averages over energy, so counts and shares are approximate.", "A shell's centre is the mean energy of the middle 80% of its filled states, over all its element's atoms, and its marks are the means around their 10% and 90% points. Its count includes its share of the bonds, so a formally empty shell has one too.", "Energies are from the valence-band top, and states are counted down to −17 eV. A shell may have gaps between its marks, so its centre is a mean and needn't be a level. Weight in a distant band can pull a mark far out, and the centre too.", "The shares of the highest filled and the lowest empty state are means over any states that are degenerate with them. Those within 0.3 eV can differ, since a flatter band nearby can outweigh that state.", "The rest of the states lies in shells that aren't named, such as most elements' outer s, or in no orbital, as between the atoms. Most metals' empty p shells aren't projected on, so their neighbours' counts and shares take in part of that weight.", "The empty d shell of Ca is projected on for the shares, and not for the counts.", "The d shell of Ca is wide enough to take in part of the neighbours' states, so its weight in the filled states can be too high.", "These states are calculated without spin–orbit coupling, which would split I 5p and Sn 5p.", "The remaining notes are on the crystal's structure and ground state.", "The gap of a halide in r²SCAN+rVV10 is typically 25 to 35% too narrow, by our tests.", "With spin–orbit coupling a gap in r²SCAN+rVV10 is usually too narrow, so it needn't be nearer the real one than the gap without."], "structure": {"cell": {"a": 4.47, "c": 83.996}, "sites": [["Ca", "3a", 0, 0, 0], ["Ca", "6c", 0, 0, 0.083], ["Sn", "3b", 0, 0, 0.5], ["I", "6c", 0, 0, 0.1889], ["I", "6c", 0, 0, 0.2714], ["I", "6c", 0, 0, 0.3544], ["I", "6c", 0, 0, 0.4374]], "relaxed_in": "r²SCAN+rVV10", "starting_structure": "a calculated one, made by putting other elements into a structure from the Materials Project or the Crystallography Open Database and relaxing it with the learned potential PET-OMat"}, "values": {"filled_shells": {"Sn 5s": {"electrons_per_atom": 2.0, "centre_eV": -5.28, "lower_mark_eV": -7.5, "upper_mark_eV": -0.2}, "Sn 5p": {"electrons_per_atom": 1.7, "centre_eV": null, "lower_mark_eV": null, "upper_mark_eV": -1.9}, "I 5p": {"electrons_per_atom": 5.6, "centre_eV": -2.09, "lower_mark_eV": -3.2, "upper_mark_eV": -1.2}}, "shares_within_0.3_eV_of_the_valence_band_top_percent": {"I 5p": 74, "Sn 5s": 23, "Sn 5p": 1, "the rest": 1}, "shares_within_0.3_eV_of_the_conduction_band_bottom_percent": {"Sn 5p": 76, "I 5p": 10, "the rest": 14}, "shares_of_the_highest_filled_state_percent": {"I 5p": 74, "Sn 5s": 24, "the rest": 1}, "shares_of_the_lowest_empty_state_percent": {"Sn 5p": 77, "I 5p": 7, "the rest": 16}}, "ground_state": {"method": "r²SCAN+rVV10", "program": "our DFT code", "energy_above_hull_meV_per_atom": 1, "magnetic_order": "none"}, "notes_on_the_results": {"notes": ["Part of Sn 5p lies far down, among the s bands, which pull its lower mark down to −11.2 eV, and can pull its centre too, which comes out at −3.57 eV, so neither is given as a value."]}, "run_times": {"this_property": ["Our DFT code, r²SCAN+rVV10 single point with density of states, 2 runs (12 atoms, 7×7×7 k-mesh, 14×14×14 k-mesh for the density of states): 78 to 81 s each on 16 vCPUs (AMD EPYC).", "Of these, the runs added for the analysis of the shells (methods run: r²SCAN+rVV10) used 22 vCPU-minutes.", "Of these, the runs added for the analysis of the band edges (methods run: r²SCAN+rVV10) used 21 vCPU-minutes.", "A calculation may also rest on runs that weren't added for it."]}}